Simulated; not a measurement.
{"title": "Dissociative adsorption, on bare Ir(111): SiCl₄ dissociates at its bond to Cl", "sort": "dissociative adsorption", "process": "Steps of this sort occur in chemical vapour and atomic layer deposition. These molecules and this surface are one of many combinations that were calculated for comparison, and need not be a working process.", "equation": "SiCl₄ → SiCl₃* + Cl*", "notation": "A star marks what is bound to the surface.", "surface": "bare Ir(111)", "molecules": ["SiCl₄, silicon tetrachloride"], "series": [{"series": "on several surfaces: SiCl₄ dissociates at its bond to Cl", "what_changes": "the surface", "here": "bare Ir(111)"}, {"series": "on bare Ir(111): MCl₄ dissociates at its bond to Cl", "what_changes": "the central atom M", "here": "Si"}, {"series": "on bare Ir(111): SiL₄ dissociates at its bond to L", "what_changes": "the ligand L", "here": "Cl"}, {"series": "on bare Ir(111): a precursor of Si dissociates at its bond to Cl", "what_changes": "the rest of the precursor", "here": "SiCl₄"}], "method": {"slab": "The slab was cut from the bulk crystal, with 4 atomic layers. The lowest 2 are held at the bulk's places. The cell has r²SCAN+rVV10's own lattice constants. For this record DFT relaxed all but the 32 held atoms of the slab's 64 (Ir₆₄), in a periodic cell of 10.84 by 10.84 Å at 120° (1.02 nm²) that is 25 Å high.", "dft": "Plane-wave PAW DFT in our DFT code, with a cutoff of 570 eV (around which the plane waves fade out), a 3×3 mesh of k-points shifted from Γ by 0.5 and 0.5 of a step, Gaussian smearing of 0.2 eV and a dipole correction. Each gas is one molecule in a box, at the same cutoff. Structures were converged on r²SCAN+rVV10's own forces, to 0.03 eV/Å unless a doubt says otherwise, by our optimiser, in which a learned potential only chooses the next point. Each energy is then a single point with a search for lower electronic states, magnetic ones included. The values in rev-vdW-DF2 and RPBE are such single points on r²SCAN+rVV10's structures, and not those methods' own minima or saddles. RPBE has no dispersion term, so can put a state that dispersion binds, as it does a large adsorbed molecule, far too high.", "search": "Paths were searched with the potential PET-MAD (PET-MAD-S 1.6, learned from r²SCAN without spin), with D3(BJ) added. From 6 choices of reacting atoms it relaxed 204 poses with the bonds half made, tried to climb from 36 of them to saddles, and drove the bonds from 20 other starts, and found 17 paths, repeats included. The choices were of these sorts: over one Ir atom; with the molecule's Si brought to an Ir atom bonded to nine Ir, and its Cl to an Ir atom bonded to nine Ir; with only the ligand brought to an Ir atom bonded to nine Ir. A second learned potential made 149 further searches for saddles and relaxed 200 poses of the adsorbed gas. The path that is given began as the second potential's proposal. 10 of the lowest paths were then tried in DFT. The record gives one that runs downhill from the gas if there is one, and otherwise the lowest, preferring those without side reactions. Each saddle has a negative curvature in DFT, and was followed down on both sides. A lower path, or another reaction altogether, may exist. Any barrier between the gas and the path's start wasn't searched for in DFT.", "zero_point_terms": "They are harmonic, from the vibrations of 6 atoms at and around the reacting bonds, with all the others held. Each is for r²SCAN+rVV10's own states, and needn't suit a method whose value is between others.", "warnings": "The optimiser's points go through the program's interface for dynamics, which can warn of a trajectory's energy whenever the search jumps to an unrelated structure. A real change of electronic state at a given structure shows against its single point, and is then listed as a doubt."}, "known_errors": ["This sort of step missed our check against measurements. Against 10 barriers from the gas to the dissociation of H₂, CH₄ and NH₃ on elemental metals, derived from experiments, r²SCAN+rVV10 was off by 0.34 eV on average (55% of their mean size), and too low in 9. Of 24 differences over 0.3 eV between those cases, r²SCAN+rVV10 had the right sign in 24, and was off by 0.26 eV (35%) on average. Most of the references are for a rigid face, where ours relaxes. That of H₂ on Ru is on the way in from the gas, where ours is a later saddle. No precursor was checked.", "In 97 random steps of this kind, searched with one potential, a second search with twice the tries found a path more than 0.1 eV lower, or one with no barrier, in 16, where barriers averaged 0.9 eV. Three slower ones hadn't ended, and neither search can find a mechanism that wasn't among its routes.", "On our structures, mostly of non-metals, VASP's single points repeated 133 of r²SCAN+rVV10's barriers to 0.008 eV on average (1% of their mean size), and 159 reaction energies to 0.012 eV (1%). A finer k-mesh moved such values by under 0.01 eV on average (under 1%), and by 0.17 eV at most.", "Energies are electronic ones, extrapolated to no smearing, with no zero-point, thermal or entropy terms and no spin–orbit coupling. They hold for this slab and coverage, and the slab's size wasn't varied for this case."], "reacting_bonds": {"site_and_mechanism": "with only the ligand brought to an Ir atom bonded to nine Ir", "bonds_to_break": ["Si65–Cl67"], "pairs_that_the_search_drew_together": ["Cl67–Ir52"]}, "outcome": "One saddle was found on the path.", "values": [{"quantity": "barrier", "definition": "The energy of the saddle less that of the path's start.", "eV": {"r²SCAN+rVV10": 0.01, "rev-vdW-DF2": 0.01, "RPBE": 0.01}, "agreement": "The slab's 2 methods with dispersion span 0.00 eV.", "zero_point_term_to_add_eV": {"r²SCAN+rVV10": 0.0}}, {"quantity": "saddle's energy from the gas", "definition": "The energy of the saddle less that of the reactants apart. It's negative where the saddle lies below the gas's level.", "eV": {"r²SCAN+rVV10": -1.07, "rev-vdW-DF2": -0.83, "RPBE": 0.8}, "agreement": "The slab's 2 methods with dispersion agree on the sign, and span 0.24 eV, or 22% of r²SCAN+rVV10's value. RPBE, without dispersion, has the opposite sign to r²SCAN+rVV10.", "zero_point_term_to_add_eV": {"r²SCAN+rVV10": -0.02}}, {"quantity": "reverse barrier", "definition": "The energy of the saddle less that of the path's end.", "eV": {"r²SCAN+rVV10": 1.0, "rev-vdW-DF2": 0.84, "RPBE": 0.92}, "agreement": "The slab's 2 methods with dispersion span 0.16 eV, or 16% of r²SCAN+rVV10's value.", "zero_point_term_to_add_eV": {"r²SCAN+rVV10": -0.02}}, {"quantity": "largest rise", "definition": "Each method's own largest rise from one state to a later one, between the reactants and the products, among the states that it calculated. In r²SCAN+rVV10 it's from the path's start to the saddle.", "eV": {"r²SCAN+rVV10": 0.01, "rev-vdW-DF2": 0.01, "RPBE": 0.8}, "agreement": "The slab's 2 methods with dispersion span 0.00 eV.", "zero_point_term_to_add_eV": {"r²SCAN+rVV10": 0.0}}, {"quantity": "adsorption energy", "definition": "The energy of the path's start less that of the reactants apart. It's negative where the gas binds, before it reacts. Only places near the reacting sites were searched.", "eV": {"r²SCAN+rVV10": -1.07, "rev-vdW-DF2": -0.84, "RPBE": 0.79}, "agreement": "The slab's 2 methods with dispersion agree on the sign, and span 0.23 eV, or 21% of r²SCAN+rVV10's value. RPBE, without dispersion, has the opposite sign to r²SCAN+rVV10.", "zero_point_term_to_add_eV": {"r²SCAN+rVV10": -0.02}}, {"quantity": "reaction energy", "definition": "The energy of the path's end less that of the reactants apart. It's negative where the step releases energy. The product is the minimum in which this path ends, and may not be the lowest.", "eV": {"r²SCAN+rVV10": -2.06, "rev-vdW-DF2": -1.67, "RPBE": -0.12}, "agreement": "The slab's 2 methods with dispersion agree on the sign, and span 0.39 eV, or 19% of r²SCAN+rVV10's value. RPBE, without dispersion, has the same sign as r²SCAN+rVV10.", "zero_point_term_to_add_eV": {"r²SCAN+rVV10": 0.0}}, {"quantity": "reaction energy to the lowest product found", "definition": "The same equation's energy, to the lowest product of a separate search over sites and conformers, which a learned potential proposed and DFT relaxed. No path to that product was calculated. This case's series take this value. Its route or site, before it relaxed: over one Ir atom. In it Si65 is bonded to Cl69, Cl67, Cl68 and Ir49; Cl66 is bonded to Ir63, Ir62 and Ir51.", "eV": {"r²SCAN+rVV10": -2.13, "rev-vdW-DF2": -1.72, "RPBE": -0.17}, "agreement": "The slab's 2 methods with dispersion agree on the sign, and span 0.41 eV, or 19% of r²SCAN+rVV10's value. RPBE, without dispersion, has the same sign as r²SCAN+rVV10."}], "rate_constants": {"about": "log₁₀ of rates in s⁻¹ over one saddle at one site, by harmonic transition-state theory. Each takes its method's energies, and r²SCAN+rVV10's quantum vibrations of the atoms that the zero-point terms cover, with those under 50 cm⁻¹ raised to that. The spread is that of the methods with dispersion. It isn't the whole error, since tunnelling, other paths, anharmonic motion and the other atoms' entropy are left out. None is given where a barrier is too low for the theory, or from a molecule that the method binds by under 3kT. They haven't been checked against measurements, and aren't rates of growth or etching.", "tables": [{"of": "Backwards from the path's end over the saddle.", "rates": [{"celsius": 100, "log10_per_second": {"r²SCAN+rVV10": -0.7, "rev-vdW-DF2": 1.4, "RPBE": 0.4}, "spread_in_decades": 2.1}, {"celsius": 200, "log10_per_second": {"r²SCAN+rVV10": 2.1, "rev-vdW-DF2": 3.8, "RPBE": 3.0}, "spread_in_decades": 1.7}, {"celsius": 300, "log10_per_second": {"r²SCAN+rVV10": 3.9, "rev-vdW-DF2": 5.3, "RPBE": 4.6}, "spread_in_decades": 1.4}, {"celsius": 400, "log10_per_second": {"r²SCAN+rVV10": 5.2, "rev-vdW-DF2": 6.4, "RPBE": 5.8}, "spread_in_decades": 1.2}]}]}, "states": {"about": "All of these are r²SCAN+rVV10's, unless a key names another method. An atom's number is its place in the cell, and a bonded neighbour is any atom within about 1.3 times the sum of the covalent radii, which at a saddle can be a mere contact. Energies count from the surface before the step, with any arriving gas far away. An imaginary wavenumber is from DFT's curvature along a direction that the optimiser's model gave, so its size is a lower limit. Where a molecule has no bound empty level, its LUMO is a state of its box. A d band's centre is taken from 10 eV below the Fermi level to 5 eV above. The dipole is the whole cell's, and is positive where its positive end is on top.", "in_order": [{"state": "the surface before the step", "is": "a minimum", "bonded_neighbours_Å": {"Ir52": "9 Ir at 2.68 to 2.71"}, "bader_charges_e": {"Ir52": -0.07}, "work_function_eV": 5.63, "d_band_centres_from_the_fermi_level_eV": {"Ir52": -2.39}, "dipole_e_Å": 0.01}, {"state": "the arriving gas", "is": "a molecule of SiCl₄", "lengths_Å": {"Si65–Cl67": 2.02}, "bonded_neighbours_Å": {"Si65": "Cl69 2.02, Cl68 2.02, Cl67 2.02, Cl66 2.02", "Cl67": "Si65 2.02"}, "bader_charges_e": {"Si65": 3.03, "Cl67": -0.76}, "homo_lumo_gap_eV": {"r²SCAN+rVV10": 7.08}}, {"state": "the path's start", "is": "a minimum", "energy_eV": -1.07, "lengths_Å": {"Si65–Cl67": 2.35, "Cl67–Ir52": 2.42}, "bonded_neighbours_Å": {"Ir52": "Cl67 2.42, 9 Ir at 2.71 to 2.74", "Si65": "Cl66 2.08, Cl68 2.35, Cl69 2.35, Cl67 2.35, Ir53 2.33", "Cl67": "Si65 2.35, Ir52 2.42"}, "bader_charges_e": {"Ir52": 0.09, "Si65": 2.19, "Cl67": -0.54, "sum over the atoms from the gas": -0.17}, "work_function_eV": 5.56, "dipole_e_Å": 0.05, "other_bonds_since_the_reactants": "Ir53–Si65, Ir54–Cl68 and Ir57–Cl69 formed"}, {"state": "the saddle", "is": "a saddle", "energy_eV": -1.07, "lengths_Å": {"Si65–Cl67": 2.55, "Cl67–Ir52": 2.37}, "imaginary_wavenumber_per_cm": 72, "bonded_neighbours_Å": {"Ir52": "Cl67 2.37, 9 Ir at 2.71 to 2.74", "Si65": "Cl66 2.07, Cl69 2.30, Cl68 2.30, Cl67 2.55, Ir53 2.32", "Cl67": "Ir52 2.37, Si65 2.55"}, "bader_charges_e": {"Ir52": 0.11, "Si65": 2.17, "Cl67": -0.48, "sum over the atoms from the gas": -0.18}, "work_function_eV": 5.55, "dipole_e_Å": 0.05, "other_bonds_since_the_reactants": "Ir53–Si65, Ir54–Cl68 and Ir57–Cl69 formed"}, {"state": "the path's end", "is": "a minimum", "energy_eV": -2.06, "lengths_Å": {"Si65–Cl67": 4.59, "Cl67–Ir52": 2.51}, "bonded_neighbours_Å": {"Ir52": "Cl67 2.51, 9 Ir at 2.64 to 2.78", "Si65": "Cl66 2.05, Cl68 2.06, Cl69 2.18, Ir53 2.27", "Cl67": "Ir63 2.46, Ir64 2.48, Ir52 2.51"}, "bader_charges_e": {"Ir52": 0.05, "Si65": 2.58, "Cl67": -0.35, "sum over the atoms from the gas": 0.07}, "work_function_eV": 5.5, "dipole_e_Å": 0.08, "other_bonds_since_the_reactants": "Ir53–Si65, Ir57–Cl69, Ir63–Cl67 and Ir64–Cl67 formed"}]}, "structures": {"about": "Positions in Å of the reacting groups and the atoms that hold them, with the vacuum along +z. The slab is periodic in its plane, so two bonded atoms may be printed a cell apart. The minima and saddles are r²SCAN+rVV10's.", "the path's start": "Ir52 1.35 3.91 12.65; Ir53 2.71 6.26 12.63; Ir54 1.36 8.61 12.64; Ir57 5.42 6.26 12.64; Ir63 -0.01 1.56 12.56; Ir64 -1.37 3.91 12.56; Si65 2.71 6.26 14.95; Cl66 2.71 6.26 17.03; Cl67 1.53 4.23 15.04; Cl68 1.53 8.29 15.04; Cl69 5.06 6.27 15.04", "the saddle": "Ir52 1.35 3.91 12.64; Ir53 2.70 6.25 12.63; Ir54 1.36 8.62 12.64; Ir57 5.42 6.27 12.64; Ir63 -0.01 1.56 12.56; Ir64 -1.37 3.91 12.56; Si65 2.76 6.35 14.95; Cl66 2.66 6.18 17.01; Cl67 1.48 4.14 14.99; Cl68 1.67 8.37 15.06; Cl69 5.06 6.41 15.06", "the path's end": "Ir52 1.38 3.92 12.58; Ir53 2.71 6.27 12.69; Ir54 1.35 8.62 12.56; Ir57 5.45 6.26 12.63; Ir63 0.00 1.52 12.59; Ir64 -1.40 3.94 12.59; Si65 3.12 6.41 14.92; Cl66 2.50 4.93 16.21; Cl67 -0.03 3.10 14.48; Cl68 2.69 8.18 15.90; Cl69 5.29 6.29 15.13"}, "run_times": ["search for the step's paths with the learned potential PET-MAD and D3(BJ) (69 atoms): 2,626 s on 16 vCPUs (AMD EPYC).", "first guesses at the step's saddles with the learned potential PET-MAD and D3(BJ) (69 atoms): 307 s on 16 vCPUs (AMD EPYC).", "searches for saddles and their ends with a learned potential, and not DFT, 3 runs (69 atoms): 8 to 116 s each on one shared H100.", "turning groups about their bonds, with no energies: 2 s on 4 vCPUs (AMD EPYC).", "relaxations with a learned potential, and not DFT, 2 runs (69 atoms): 6 to 46 s each on one shared H100.", "checks of the proposed structures with the learned potential PET-MAD and D3(BJ), 2 runs (69 atoms): 17 to 104 s each on 8 vCPUs (AMD EPYC).", "r²SCAN+rVV10 relaxation in our DFT code, with the learned potential PET-MAD choosing the steps, 9 runs (64 to 69 atoms): 95 to 446 s each on 16 vCPUs (AMD EPYC, Intel Xeon).", "r²SCAN+rVV10 single point in our DFT code, with a search for lower electronic states, 12 runs (64 to 69 atoms): 545 to 2,222 s each on 16 vCPUs (AMD EPYC, Intel Xeon).", "r²SCAN+rVV10 relaxation of a molecule in our DFT code, with the learned potential PET-MAD choosing the steps (5 atoms): 47 s on 8 vCPUs (Intel Xeon).", "r²SCAN+rVV10 single point of a molecule in our DFT code, with a search for lower electronic states (5 atoms): 54 s on 8 vCPUs (Intel Xeon).", "r²SCAN+rVV10 search for saddles and their ends in our DFT code, with the learned potential PET-MAD choosing the steps (69 atoms): 10,038 s on 16 vCPUs (Intel Xeon).", "search for the lowest product with the learned potential PET-MAD and D3(BJ) (69 atoms): 190 s on 16 vCPUs (Intel Xeon).", "rev-vdW-DF2 single point in our DFT code, with a search for lower electronic states, 2 runs (64 to 69 atoms): 251 to 742 s each on 16 vCPUs (AMD EPYC, Intel Xeon).", "RPBE single point in our DFT code, with a search for lower electronic states, 2 runs (64 to 69 atoms): 260 to 725 s each on 16 vCPUs (AMD EPYC, AMD EPYC 9755).", "rev-vdW-DF2 single point of a molecule in our DFT code, with a search for lower electronic states (5 atoms): 34 s on 8 vCPUs (AMD EPYC 9755).", "RPBE single point of a molecule in our DFT code, with a search for lower electronic states (5 atoms): 15 s on 8 vCPUs (AMD EPYC).", "rev-vdW-DF2 single points on 3 structures in our DFT code, with a search for lower electronic states (69 atoms): 1,491 s on 16 vCPUs (Intel Xeon 6975P-C).", "RPBE single points on 3 structures in our DFT code, with a search for lower electronic states (69 atoms): 2,315 s on 16 vCPUs (AMD EPYC 9755).", "r²SCAN+rVV10 force constants by finite differences in our DFT code, 4 runs (64 to 69 atoms): 198 to 2,474 s each on 16 vCPUs (AMD EPYC, Intel Xeon).", "r²SCAN+rVV10 force constants by finite differences in our DFT code (5 atoms): 119 s on 8 vCPUs (AMD EPYC)."]}